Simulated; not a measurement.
{"formula": "Cu2Al2SeS3", "space_group": "C2", "property": "point defect", "of": {"defect": "Se on S's site", "site": ["S", "4c", 0.2501, 0.2652, 0.7413]}, "method": {"name": "DD-RSH-CAM supercell at one k-point, with the atoms held where r²SCAN left them after a search in PBEsol, and corrected for its size", "program": "VASP 6.6.1, with our DFT code for the band gap and the permittivities, and pydefect 0.10.1 for the correction", "known_error": "This sort of defect wasn't checked systematically, but donors' levels deeper than 0.1 eV were 0.4 eV from measured ones on average, and anion vacancies' 0.2 eV."}, "notes": ["An electron that might trap itself beside it wasn't sought. Only the nearest neighbours are listed, so longer bonds may be left out.", "The remaining notes are on the crystal's structure and ground state.", "r²SCAN puts Cu's and Ag's filled d levels too high, so such a compound's gap is typically 0.6 to 1.1 eV too narrow, and can close."], "structure": {"cell": {"a": 11.871, "b": 5.365, "c": 5.369, "beta": 116.57}, "sites": [["Cu", "4c", 0.1321, 0, 0.8676], ["Al", "4c", 0.1274, 0.5205, 0.3839], ["Se", "2a", 0, 0.2625, 0], ["S", "2b", 0, 0.7578, 0.5], ["S", "4c", 0.2501, 0.2652, 0.7413]], "relaxed_in": "r²SCAN", "starting_structure": "a calculated one from the Open Quantum Materials Database"}, "values": {"host_band_gap_eV": 3.61, "stable_charges": [0], "transition_levels": []}, "ground_state": {"method": "r²SCAN", "program": "our DFT code", "energy_above_hull_meV_per_atom": 5, "magnetic_order": "none"}, "notes_on_the_results": {"notes": ["Charges from +2 to −2 were calculated, in a supercell of 48 atoms whose images lie 10.0 Å apart. There, at one mean-value k-point, away from Γ, VASP relaxed 14 defect structures with PBEsol, and then, with r²SCAN, the best at each charge that the defect held. A relaxation stops, often at its first step in the second functional, once it is predicted to gain under 4 meV more in the first or 8 meV in the second, and that gain is counted. One that runs out of steps may have up to 50 meV left. The size correction (after Kumagai and Oba) uses a static permittivity of 8.1 to 8.4 by axis. Of two sites it is on the one that is lowest at a charge of 0, by 0.03 eV in PBEsol. Its other charges were started only there, and on another site its levels may differ.", "VASP then ran DD-RSH-CAM on three of the defect's structures and on the perfect cell, with the atoms held. Those are the states that were stable in r²SCAN or might become so, and the hybrid hasn't tested any other charge. The valence-band top is the perfect cell's highest level, moved by r²SCAN's step from its k-point to the true top, and the gap of 3.6 eV is DD-RSH-CAM's by our DFT code. DD-RSH-CAM's share of exact exchange falls from 100% at short range to 16% at long range, which is the inverse of the crystal's electronic permittivity, and is half way between at 0.4 Å. In our tests DD-RSH-CAM gives Cu₂O its measured gap, but makes those of CuCl, CuBr and CuI 0.5 to 0.8 eV too wide.", "The defect is neutral at every Fermi level, with no level found in the gap. No positive state was found to be stable in the gap. No negative state was found to be stable in the gap.", "Counting from the valence-band top, the study from r²SCAN's energies, in HSE06's gap of 2.8 eV, has no level in the gap.", "At a charge of 0, it has 2 Al at 2.38 Å and 2 Cu at 2.42 Å, where S had 2 Al at 2.27 Å and 2 Cu at 2.30 Å."]}, "run_times": {"this_property": ["Our DFT code, r²SCAN DFPT permittivity and Born charges with their ground state (8 atoms, 96 k-points, further k-points of its own for the field's response): 26 s on 16 vCPUs (AMD EPYC).", "Our DFT code, RPA@r²SCAN dielectric matrix at one q-point with its ground state (8 atoms, 4 k-points, 638 empty bands, 150 eV screening cutoff): 16 s on 16 vCPUs (AMD EPYC).", "Our DFT code, DD-RSH-CAM single point (8 atoms, 60 k-points): 66 s on 16 vCPUs (AMD EPYC).", "Our DFT code, DD-RSH-CAM's screened stand-in single point with band energies (8 atoms, 60 k-points, bands at 2 k-points): 70 s on 16 vCPUs (AMD EPYC).", "Our DFT code, r²SCAN single point (8 atoms, 60 k-points): 7 s on 4 vCPUs (AMD EPYC).", "Our DFT code, HSE06 single point with band energies (8 atoms, 60 k-points, bands at 2 k-points): 55 s on 16 vCPUs (AMD EPYC).", "Our DFT code, r²SCAN single point with band energies (8 atoms, 128 k-points, bands at 4 k-points): 12 s on 4 vCPUs (AMD EPYC).", "Our DFT code, r²SCAN DFPT Γ-point phonons, permittivity and Born charges with their ground state (8 atoms, 96 k-points, further k-points of its own for the field's response): 36 s on 16 vCPUs (AMD EPYC).", "pydefect, finite-size charge corrections, 16 runs: 2 to 3 s each on 4 vCPUs, summing to 36 s.", "Its runs, timed or not, include those on the perfect crystal, and the semilocal search for the defect's structures."]}}